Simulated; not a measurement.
{"formula": "LaY5N6", "space_group": "C2/m", "property": "point defect", "of": {"defect": "Y vacancy", "site": ["Y", "4g", 0, 0.3336, 0]}, "method": {"name": "r²SCAN supercell at one k-point, searched from several starting structures in PBEsol, corrected for its size, and set against HSE06's band edges", "program": "VASP 6.6.1, with our DFT code for the band edges and the permittivity, and pydefect 0.10.1 for the correction"}, "notes": ["At a charge of −1 or above, the vacancy's holes can bond the anions around it in many ways. So further starting structures brought those anions together, or moved one towards the empty site. The most promising new structures, if any, were also relaxed in r²SCAN, and count where it finds them clearly lower. A still lower one isn't ruled out.", "Only the nearest neighbours are listed, so longer bonds may be left out."], "caution": "Some of these results are doubtful; see the notes after them.", "structure": {"cell": {"a": 6.088, "b": 10.545, "c": 6.08, "beta": 109.48}, "sites": [["La", "2a", 0, 0, 0], ["Y", "2d", 0, 0.5, 0.5], ["Y", "4g", 0, 0.3336, 0], ["Y", "4h", 0, 0.1687, 0.5], ["N", "4i", 0.2591, 0, 0.7449], ["N", "8j", 0.243, 0.328, 0.7453]], "relaxed_in": "r²SCAN", "starting_structure": "a calculated one from the Alexandria database"}, "values": {"stable_charges": null, "transition_levels": null, "formation_energy_with_fermi_level_at_valence_band_top_eV": null, "formation_energy_with_fermi_level_in_mid_gap_eV": null}, "ground_state": {"method": "r²SCAN", "program": "our DFT code", "energy_above_hull_meV_per_atom": 35, "magnetic_order": "none"}, "notes_on_the_results": {"notes": ["Charges from +3 to −3 were calculated, in a supercell of 60 atoms whose images lie 9.9 Å apart. There, at one mean-value k-point, away from Γ, VASP relaxed 55 defect structures with PBEsol, and then, with r²SCAN, the best at each charge that the defect held. A relaxation stops, often at its first step in the second functional, once it is predicted to gain under 4 meV more in the first or 8 meV in the second, and that gain is counted. One that runs out of steps may have up to 50 meV left. The size correction (after Kumagai and Oba) uses a static permittivity of 192 to over 200 by axis. Of three sites it is on the one that is lowest at a charge of −3, by 0.42 and 0.42 eV in PBEsol. Its other charges were started only there, and on another site its levels may differ.", "The band edges are HSE06's, by our DFT code, 1.1 eV apart. Aligned by the mean electrostatic potential, HSE06's valence-band top lies 0.47 eV below r²SCAN's, and its conduction-band bottom level with r²SCAN's, whose gap is 0.61 eV with the supercell's settings. Unless it is said below, a deep level stays put while those edges move, so its depth changes by that edge's shift.", "The defect's levels aren't settled, since the perfect crystal itself gains by the distortion that the defect sets off.", "What follows is what came out all the same, and none of it is settled. Started from the distortion around one of the defect's states, the perfect supercell falls by 0.15 eV in PBEsol, and each state's energy may hold a gain of that kind. As the Fermi level rises through the gap, the defect's charge goes from +3 to −3. (+3/−3) isn't settled: at a charge of −1, a further hole may well be held like the one before it, but this method can't show by how much. The charge of +3 may not be stable at all, since the state at a charge of −2 may lie lower.", "At a charge of −3, its 6 nearest N (at first 2.47 Å away) move about 0.25 Å outwards. At a charge of +3, one N atom nearby moves 2.1 Å, and then has 2 N at 1.32 to 1.35 Å.", "Formation energy, not settled: 5.09 eV with the Fermi level in mid-gap (3.46 eV at the valence-band top and 3.68 eV at the conduction-band bottom), under the conditions of growth that favour the defect most, with a chemical potential, counted from the element at 0 K, of −2.89 eV for Y, in equilibrium with N₂ gas at 1000 K and 1 bar and solid YN from the Materials Project. Under the conditions that favour it least, it costs 1.86 eV more. These energies put the crystal 35 meV per atom above its competing phases of other formulas, so it is taken as level with them, which narrows the chemical potentials' range or fixes them.", "At a charge of +2 the defect can capture a hole from the valence-band top, which frees 0.59 eV. Its luminescence isn't settled, since its levels aren't, so these numbers are only for information. The atoms then rearrange, by 15.3 amu^½ Å in mass-weighted distance, and give 0.61 eV to phonons, which is more than that, so it gives off no light. Of that relaxation, 0.15 eV is the correction for the cell's size, mostly for the ions' polarisation beyond it. The motion and its forces are only those within the cell. An atom moves by 1.5 Å or more, so that distance is too long if a like site lies nearer. By the forces that set off that motion, the phonons' mean energy is 51 meV, and so the Huang–Rhys factor is 12. The two states' parabolas cross 0.00 eV up, which is the classical barrier to capture without light. Any error in HSE06's gap passes into these energies. This capture is at the level (+3/+2), 0.59 eV above the valence-band top and 0.49 eV below the conduction-band bottom. That isn't among the levels above, since the state at a charge of +2 misses being stable by 0.01 eV where it comes nearest. In that state, with one unpaired electron and 69% of the atoms' spin on two N, one N atom nearby moves 2.5 Å, into the empty site, and then has 1 N at 1.22 Å.", "These further numbers aren't settled. By r²SCAN's own states, at +3, +2, +1, 0, −1, −2 and −3, (−1/−2) lies 0.10 eV inside the valence band, (−2/−3) lies 0.01 eV inside the valence band and (+3/−3) lies 0.51 eV below the conduction-band bottom. A carrier in a wide orbital is counted from its band edge there, and moves with it from r²SCAN to HSE06. The energy of so spread a hole depends on the cell. At its one k-point, the perfect crystal's highest filled level lies 0.33 eV below the valence-band top.", "The remaining notes are on the crystal's structure and ground state.", "At its size, the gap in r²SCAN is typically 20 to 40% too narrow, by our tests, and can be under half the real one."], "on_the_method": {"known_error": "This sort of defect wasn't checked systematically, but donors' levels deeper than 0.1 eV were 0.4 eV from measured ones on average, and anion vacancies' 0.6 eV; formation energies were 0.5 eV off for Schottky and Frenkel pairs, nearly all in halides, and a like calculation of neutral oxygen vacancies was 0.8 eV off."}}, "run_times": {"this_property": ["Our DFT code, r²SCAN single point (12 atoms, 60 k-points): 13 s on 4 vCPUs (Intel Xeon).", "Our DFT code, HSE06 single point with band energies (12 atoms, 100 k-points, bands at 3 k-points): 54 s on 16 vCPUs (AMD EPYC).", "Our DFT code, r²SCAN single point with band energies (12 atoms, 5×5×5 k-mesh, bands at 4 k-points): 25 s on 4 vCPUs (Intel Xeon).", "Our DFT code, r²SCAN DFPT Γ-point phonons, permittivity and Born charges with their ground state (12 atoms, 6×6×6 k-mesh, further k-points of its own for the field's response): 2.4 min on 16 vCPUs (Intel Xeon).", "Our DFT code, r²SCAN DFPT Γ-point phonons with their ground state (12 atoms, 840 k-points): 76 min on 16 vCPUs (Intel Xeon).", "pydefect, finite-size charge corrections, 70 runs: 1 to 4 s each on 4 vCPUs, summing to 2.7 min.", "Its runs, timed or not, include those on the perfect crystal, and any on an element, but not those behind its hull of competing phases."]}}